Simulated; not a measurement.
{"formula": "ZnPSeS2", "space_group": "C2/m", "property": "Seebeck coefficient against doping and temperature", "of": {"carriers": "holes"}, "method": {"name": "Boltzmann equation at a constant relaxation time, on HSE06's bands with spin–orbit coupling, as our own script fitted them to its levels and r²SCAN's", "program": "The DFT code and BoltzTraP2 26.3.1", "known_error": "In our only tests with gaps over 1 eV in r²SCAN, on three oxides and TiCoSb, whose gaps reach 2.2 eV, it fell short of all 14 measured coefficients, typically by a third."}, "notes": ["BoltzTraP2 interpolated the bands from 294 k-points that symmetry leaves distinct, and misses further points near the edges by about 1 meV.", "Each mass is that of one parabolic band with as many holes and the same conductivity or Seebeck coefficient.", "While one sign of carrier conducts, the coefficient depends on how the relaxation time changes with energy, and not on its length. The second set of values has scattering in proportion to the density of states, which in doped crystals missed measurements by more, nearly always falling short, and sometimes had the wrong sign.", "The highest power factor is sought among the dopings of 10¹⁷ to 10²¹ per cm³ that give the coefficient the carriers' own sign, and leave the Fermi level within 0.5 eV of the gap.", "Doping only moves the Fermi level in the static crystal's bands, which is crude at 10²¹ per cm³. Phonon drag and polarons are left out, and whether the crystal can be so doped or so heated isn't calculated.", "The remaining notes are on the crystal's structure and ground state.", "The gap in r²SCAN+rVV10 is typically 20 to 30% too narrow, by our tests."], "caution": "Some of these results are doubtful; see the notes after them.", "structure": {"cell": {"a": 6.109, "b": 10.396, "c": 6.917, "beta": 106.89}, "sites": [["Zn", "4g", 0, 0.1693, 0], ["P", "4i", 0.4376, 0, 0.8336], ["Se", "4i", 0.2464, 0, 0.2564], ["S", "8j", 0.2442, 0.3345, 0.2394]], "relaxed_in": "r²SCAN+rVV10", "starting_structure": "a calculated one, made by putting other elements into a structure from the Materials Project or the Crystallography Open Database and relaxing it with the learned potential PET-OMat"}, "values": {"net_doping_per_cm3": [1e+18, 1e+19, 1e+20, 1e+21], "seebeck_coefficient_microvolt_per_K": {"300 K": [567, 370, 186, 47], "600 K": [657, 459, 265, 94], "900 K": [709, 511, 314, 133]}, "seebeck_coefficient_with_scattering_by_density_of_states_microvolt_per_K": {"300 K": [498, 303, 128, 10], "600 K": [596, 398, 206, 42], "900 K": [648, 450, 254, 75]}, "seebeck_coefficient_by_axis_microvolt_per_K": {"best conducting": {"300 K": [570, 373, 190, 53], "600 K": [663, 465, 270, 97], "900 K": [711, 513, 316, 132]}, "second": {"300 K": [566, 369, 184, 36], "600 K": [649, 451, 255, 79], "900 K": [696, 498, 302, 119]}, "third": {"300 K": [534, 337, 153, 100], "600 K": [680, 483, 298, 186], "900 K": [800, 603, 411, 248]}}, "conductivity_over_relaxation_time_1e18_per_ohm_m_s": {"300 K": [0.038, 0.38, 3.7, 27], "600 K": [0.032, 0.32, 3.1, 24], "900 K": [0.026, 0.26, 2.5, 20]}, "conductivity_over_relaxation_time_by_axis_1e18_per_ohm_m_s": {"best conducting": {"300 K": [0.059, 0.59, 5.7, 45], "600 K": [0.051, 0.51, 4.9, 40], "900 K": [0.042, 0.42, 4.1, 34]}, "second": {"300 K": [0.052, 0.52, 5.0, 34], "600 K": [0.042, 0.41, 4.0, 28], "900 K": [0.032, 0.32, 3.1, 23]}, "third": {"300 K": [0.004, 0.039, 0.33, 2.2], "600 K": [0.0029, 0.029, 0.28, 2.8], "900 K": [0.0031, 0.031, 0.31, 3.4]}}, "fermi_level_below_the_valence_band_top_eV": {"300 K": [-0.1, -0.04, 0.03, 0.17], "600 K": [-0.27, -0.15, -0.03, 0.15], "900 K": [-0.46, -0.29, -0.1, 0.12]}, "conductivity_mass_in_electron_masses": {"300 K": [0.73, 0.74, 0.77, 1.0], "600 K": [0.89, 0.89, 0.92, 1.2], "900 K": [1.1, 1.1, 1.1, 1.4]}, "seebeck_mass_in_electron_masses": {"300 K": [1.8, 1.8, 1.8, 1.6], "600 K": [1.8, 1.8, 1.8, 1.7], "900 K": [1.8, 1.8, 1.8, 1.7]}, "highest_power_factor_over_relaxation_time_1e10_W_per_m_K2_s": {"300 K": 14, "600 K": 27, "900 K": 38}, "doping_at_that_power_factor_per_cm3": {"300 K": 2e+20, "600 K": 3e+20, "900 K": 6e+20}, "seebeck_coefficient_at_that_power_factor_microvolt_per_K": {"300 K": 143, "600 K": 167, "900 K": 175}, "gap_of_these_bands_eV": 2.78}, "ground_state": {"method": "r²SCAN+rVV10", "program": "dft", "energy_above_hull_meV_per_atom": 5, "magnetic_order": "none"}, "notes_on_the_results": {"notes": ["The bands are r²SCAN's, corrected by a fit to HSE06's own levels at 41 k-points. Near the edges the fit misses a point that is left out of it by about 3 meV, on average.", "The bands have a gap of 2.78 eV, against a gap of 2.19 eV in r²SCAN with spin–orbit coupling.", "Within 0.3 eV of their top, the valence bands have maxima at a point near k = (0.64, 0, −0.6) (2 valleys). Here k is in the reciprocal axes of the conventional cell. Valleys with a barrier of under 15 meV between them count as one.", "The values without an axis are for grains of all orientations side by side. In so low a symmetry the axes are the conductivity's principal ones, which are found anew at each doping and temperature. It can conduct under 5% as well along the third as it does at best, so the coefficient there is of little use."]}, "run_times": {"this_property": ["r²SCAN single point, 2 runs (10 atoms): 10 s (48 k-points) and 18 s (180 k-points) on 4 vCPUs (AMD EPYC).", "r²SCAN single point with band energies (10 atoms, 48 k-points, bands at 98 k-points): 8 s on 16 vCPUs (AMD EPYC).", "r²SCAN single point with band energies, 3 runs (10 atoms, 48 k-points): from 10 s (bands at 33 k-points) to 13 s (bands at 27 k-points) on 4 vCPUs (AMD EPYC), summing to 33 s.", "r²SCAN+SOC single point with band energies, 4 runs (10 atoms, 48 k-points): from 7 s (bands at 10 k-points) to 36 s (bands at 135 k-points) on 16 vCPUs, summing to 82 s.", "Gaussian-process model of a hybrid's correction to the bands, 3 runs: 2 s each on 4 vCPUs (Intel Xeon), summing to 6 s.", "HSE06+SOC single point with band energies, 2 runs (10 atoms, 3×3×3 k-mesh, light settings): 74 s (bands at 18 k-points) and 96 s (bands at 13 k-points) on 16 vCPUs.", "BoltzTraP2, band interpolation and Boltzmann transport (10 atoms, 9 bands, 294 irreducible k-points): 6 s on 4 vCPUs (Intel Xeon).", "BoltzTraP2, band interpolation and search for valleys (10 atoms, 9 bands, 294 irreducible k-points): 3 s on 4 vCPUs (Intel Xeon).", "Together these used 74 vCPU-minutes."]}}